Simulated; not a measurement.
{"material": "amorphous Sb₂₁S₇₉", "nominal_atomic_percent": {"S": 79.0, "Sb": 21.0}, "how_its_cells_were_made": "A learned potential (a NEP) cooled 6 melts of about 100 atoms (starting temperature 1200 K) at 0.7 K/ps, under 0.3 GPa, and another, PET-MAD, annealed them. VASP, in r²SCAN+rVV10 without spin, then relaxed each glass's atoms and volume at 0 K. The melts were cooled under a load, which was chosen to bring six trial glasses near their measured densities. So fast a quench leaves more disorder than a real glass has, and the composition may really crystallise or unmix.", "cell": "Number 1 of 6. One cell's values scatter about the glass's.", "atoms_in_the_cell": {"S": 82, "Sb": 22}, "structure": {"method": "A learned potential's quench, last relaxed in r²SCAN+rVV10 by our DFT code.", "cubic_cell_side_angstrom": 14.065, "positions_angstrom": {"S": [[11.87, 11.26, 0.33], [4.55, 4.04, 1.3], [12.76, 1.14, 6.77], [8.53, 7.88, 10.4], [9.81, 8.24, 1.0], [2.43, 6.94, 3.72], [5.66, 1.75, 5.57], [0.03, 2.88, 9.5], [12.19, 6.11, 1.33], [0.46, 10.01, 8.13], [3.39, 10.85, 6.44], [9.25, 13.83, 10.56], [5.33, 13.33, 12.74], [5.15, 10.54, 5.38], [13.3, 5.61, 12.14], [9.78, 6.7, 4.19], [1.31, 5.24, 3.25], [0.5, 6.36, 10.75], [1.64, 12.6, 11.53], [11.63, 12.1, 12.55], [2.47, 0.31, 0.74], [4.79, 8.99, 4.11], [7.81, 12.65, 1.51], [7.27, 11.21, 8.02], [3.77, 1.86, 10.68], [8.64, 10.16, 4.41], [12.92, 13.72, 9.91], [5.08, 5.92, 1.98], [11.41, 1.82, 12.27], [5.75, 1.55, 10.37], [3.06, 4.02, 13.94], [10.41, 6.07, 7.81], [6.86, 8.94, 10.92], [3.3, 7.42, 12.92], [0.93, 8.04, 7.52], [0.06, 8.55, 2.3], [12.26, 9.64, 5.2], [7.21, 7.37, 6.68], [2.71, 11.12, 2.7], [5.91, 4.87, 12.14], [9.91, 5.16, 12.84], [3.47, 7.54, 9.68], [1.0, 8.37, 4.11], [1.6, 1.8, 4.78], [7.71, 4.33, 5.41], [0.06, 3.29, 0.75], [7.87, 1.6, 13.21], [4.21, 9.78, 2.26], [8.24, 2.83, 0.71], [5.92, 0.12, 8.91], [2.01, 13.63, 7.78], [11.53, 3.37, 3.68], [2.92, 7.84, 7.67], [6.53, 6.01, 5.3], [8.12, 8.97, 0.21], [2.63, 4.68, 8.11], [12.3, 0.85, 1.24], [12.18, 6.84, 8.7], [6.89, 2.93, 6.71], [6.97, 7.32, 13.72], [6.67, 5.25, 10.22], [3.45, 2.92, 7.6], [10.94, 12.97, 5.14], [4.8, 11.68, 13.85], [13.63, 11.93, 1.12], [6.91, 0.25, 4.73], [13.68, 8.85, 13.13], [0.47, 12.4, 4.66], [7.16, 2.34, 2.35], [8.36, 1.27, 3.78], [10.01, 5.0, 10.76], [10.42, 0.11, 1.42], [10.84, 10.58, 8.43], [1.22, 4.81, 6.62], [8.31, 4.0, 10.21], [4.25, 0.82, 1.57], [8.24, 12.04, 13.67], [0.77, 2.44, 11.31], [4.48, 11.03, 10.19], [11.18, 4.48, 6.84], [10.09, 8.83, 11.3], [7.02, 6.14, 1.36]], "Sb": [[2.81, 3.89, 4.85], [9.74, 13.96, 13.03], [11.71, 3.34, 1.17], [3.51, 5.23, 11.76], [1.22, 10.07, 0.7], [10.8, 10.96, 3.64], [9.48, 8.37, 5.97], [11.92, 5.58, 4.66], [6.69, 12.18, 10.21], [12.24, 9.12, 9.71], [11.33, 7.23, 13.24], [11.06, 1.28, 9.89], [12.67, 11.42, 6.87], [5.33, 12.56, 2.05], [5.64, 9.48, 8.71], [3.09, 0.15, 12.39], [13.61, 0.17, 12.18], [1.01, 1.73, 7.33], [2.73, 13.06, 5.48], [12.98, 0.31, 4.45], [0.46, 5.7, 0.53], [1.63, 8.5, 11.48]]}}, "density": {"method": "The volume that VASP's r²SCAN+rVV10 gave after the learned potential's quench.", "known_error": "It was about 4% under the measured density in 32 chalcogenide glasses and films.", "g_per_cm3": 3.17}, "thermal_conductivity": {"method": "Calculated by the harmonic theory of Allen and Feldman, in r²SCAN+rVV10 without spin, by our plane-wave PAW DFT code. That relaxed the cell's atoms again at its volume, to 0.003 eV/Å, and found its force constants by perturbation theory, at 300 eV and Γ. They were interpolated to 4×4×4 wavevectors. The long-ranged forces of the Born charges are left out in this cell, where the filled and empty levels at that k-point, which may be a defect's, lie within 0.5 eV, and the levels there are smeared by 0.05 eV. A mode's diffusivity sums its couplings to the others by the heat flux, and we gave that sum's delta function a Gaussian's standard deviation of 0.53 meV, which is four spacings of the lower half of the modes. The modes have Bose–Einstein statistics, and the structure is frozen at every temperature. Anharmonicity, the long free paths of sound waves, any electrons' heat and a film's interfaces are left out.", "known_error": "It usually reads low, and it failed its check on changes. For about 35 chalcogenide glasses and films at room temperature, it gave a median of about 0.75 of the measured value, and 0.6 to 1.15 for eight in ten. Most bulk selenides read about 0.7, as did Ge₂Sb₂Te₅, the best-measured film, while one laboratory's films and two Te-rich glasses mostly read high. It followed the changes among bulk Ge–Ga–Se glasses, but among like tellurides it did worse than assuming none. Other temperatures are unchecked, and many such glasses soften or crystallise below 600 K.", "cautions": ["Some of these results are doubtful; see the notes after them."], "at_300_k_w_per_m_k": 0.161, "along_x_y_and_z_at_300_k_w_per_m_k": [0.176, 0.162, 0.144], "by_temperature_w_per_m_k": {"100 K": 0.14, "150 K": 0.151, "200 K": 0.156, "250 K": 0.159, "300 K": 0.161, "400 K": 0.162, "500 K": 0.163, "600 K": 0.163}, "notes_on_the_results": {"cautions": ["In this cell, some interpolated modes away from Γ are imaginary, and are left out."]}}, "run_times": ["r²SCAN+rVV10 relaxation, perturbation theory and Allen–Feldman sums in our DFT code (104 atoms): 626 s on 16 vCPUs (AMD EPYC)."]}